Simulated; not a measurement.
{"formula": "Ca2Fe2O5", "space_group": "Ima2", "property": "orbital make-up of the electronic states", "method": {"name": "r²SCAN+U (U = 2.5 eV on Fe), with Löwdin's projections of the states", "program": "our DFT code", "known_error": "In our tests on eleven compounds of Cr to Ni, VASP's U, which acts on other orbitals than our DFT code's, gave the d states 1 to 9 points more of the valence edge, in one made the lowest empty state another band's, and moved the d states' centre up by up to 0.4 eV and the anion's p down by up to 0.6 in the five where those were compared, while another choice of orbitals often changes a share by 10 to 60% of itself."}, "notes": ["Our DFT code projects the states on free atoms' orbitals, made orthogonal by Löwdin's method, and our own script averages over energy, so counts and shares are approximate.", "A shell's centre is the mean energy of the middle 80% of its filled states, over all its element's atoms, and its marks are the means around their 10% and 90% points. Its count includes its share of the bonds, so a formally empty shell has one too.", "What a shell has below the lowest energy that is counted, as in the 2s bands of N, O and F, is left out, so its count can be short.", "Energies are from the valence-band top, and states are counted down to −12 eV. A shell may have gaps between its marks, so its centre is a mean and needn't be a level. Weight in a distant band can pull a mark far out, and the centre too.", "The U lowers the filled states of the shell that it acts on and raises the empty ones, so these figures depend on its size.", "The shares of the highest filled and the lowest empty state are means over any states that are degenerate with them. Those within 0.3 eV can differ, since a flatter band nearby can outweigh that state.", "The rest of the states lies in shells that aren't named, such as most elements' outer s, or in no orbital, as between the atoms. Most metals' empty p shells aren't projected on, so their neighbours' counts and shares take in part of that weight.", "The empty d shell of Ca is projected on for the shares, and not for the counts.", "The d shell of Ca is wide enough to take in part of the neighbours' states, so its weight in the filled states can be too high.", "The remaining notes are on the crystal's structure and ground state.", "In our tests on oxides, the gap in r²SCAN with a U missed measured ones by 0.5 eV on average, and was about as often too wide as too narrow.", "r²SCAN+U can choose the wrong magnetic order, or give one to a crystal that really has none."], "structure": {"cell": {"a": 14.662, "b": 5.623, "c": 5.425}, "sites": [["Ca", "8c", 0.107, 0.0264, 0], ["Fe", "4a", 0, 0, 0.4863], ["Fe", "4b", 0.25, 0.5679, 0.0356], ["O", "4b", 0.25, 0.6236, 0.3852], ["O", "8c", 0.0158, 0.7455, 0.2377], ["O", "8c", 0.1405, 0.0738, 0.4543]], "relaxed_in": "r²SCAN+U (U = 2.5 eV on Fe)", "starting_structure": "a calculated one from the Materials Project"}, "values": {"filled_shells": {"Fe 3d": {"electrons_per_atom": 5.7, "centre_eV": -5.86, "lower_mark_eV": -7.0, "upper_mark_eV": -2.0}, "O 2p": {"electrons_per_atom": 5.3, "centre_eV": -3.06, "lower_mark_eV": -5.7, "upper_mark_eV": -1.4}}, "shares_within_0.3_eV_of_the_valence_band_top_percent": {"O 2p": 76, "Fe 3d": 20, "the rest": 3}, "shares_within_0.3_eV_of_the_conduction_band_bottom_percent": {"Fe 3d": 86, "O 2p": 10, "Ca 3d": 2, "the rest": 2}, "shares_of_the_highest_filled_state_percent": {"O 2p": 79, "Fe 3d": 18, "the rest": 3}, "shares_of_the_lowest_empty_state_percent": {"Fe 3d": 88, "O 2p": 7, "Ca 3d": 2, "the rest": 2}}, "ground_state": {"method": "r²SCAN+U", "program": "our DFT code", "energy_above_hull_meV_per_atom": 0, "magnetic_order": "antiferromagnetic"}, "run_times": {"this_property": ["Our DFT code, r²SCAN+U single point with density of states, 2 runs (36 atoms, 75 k-points, 400-point k-mesh for the density of states, spin-polarised): 7.7 to 9.3 min each on 16 vCPUs (AMD EPYC).", "Of these, the runs added for the analysis of the shells (methods run: r²SCAN+U) used 2.0 vCPU-hours.", "Of these, the runs added for the analysis of the band edges (methods run: r²SCAN+U) used 2.5 vCPU-hours.", "A calculation may also rest on runs that weren't added for it."]}}